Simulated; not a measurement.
{"formula": "LaCdTl", "space_group": "P6_3/mmc", "property": "magnetic moments under pressure", "method": {"name": "r²SCAN, from cells of slightly less and more volume with the shape and atoms relaxed, at 0 K", "program": "dft", "known_error": "In our tests of r²SCAN on three strongly magnetic metals, the net moment's fall with pressure was within 12% of the measured one in two of them, but three times too small in YFe₂, and in 29 crystals whose d ln m/d ln V was 1 or more, another meta-GGA found no magnetic order in half, and typically differed by a factor of two in the rest."}, "notes": ["The values leave out spin–orbit coupling.", "The remaining notes are on the crystal's structure and ground state.", "A real form can lie above another if it is made at high pressure or temperature. DFT can also misrank two forms, as r²SCAN puts rutile above anatase, and hcp Co above bcc."], "caution": "The crystal's structure or ground state is in some doubt; see the notes after the results.", "values": {"log_moment_slope_with_log_volume": -2.52, "hydrostatic_bulk_modulus_GPa": 50.8}, "structure": {"cell": {"a": 5.012, "c": 7.811}, "sites": [["La", "2a", 0, 0, 0], ["Cd", "2c", "1/3", "2/3", 0.25], ["Tl", "2d", "1/3", "2/3", 0.75]], "relaxed_in": "r²SCAN", "starting_structure": "a calculated one from the Materials Project"}, "ground_state": {"method": "r²SCAN", "program": "dft", "energy_above_hull_meV_per_atom": 57, "magnetic_order": "ferromagnetic"}, "notes_on_the_results": {"notes": ["With 2% less and more volume (steps of 0.02 in ln V), and the shape and atoms relaxed, in the same magnetic order, the pressure changes by +1.06 and −0.97 GPa, which is a bulk modulus of 50.8 GPa. Each 1% of volume changes a by 0.18% and c by 0.63%.", "The integral of the spin density's size, which is 0.11 μB per atom, changes by +4.79% when squeezed and by −5.29% when stretched, so d ln m/d ln V is −2.52. The net moment changes by +0.019 and −0.021 μB per formula unit.", "The remaining notes are on the crystal's structure and ground state.", "The crystal lies 57 meV per atom above another structure of this formula, one from OQMD in space group P6_3mc.", "DFT often gives a metal weak moments that the real one lacks, so this one's may not be real."]}, "run_times": {"this_property": ["r²SCAN relaxation in a fixed cell, 5 runs (6 atoms, 700 k-points, spin-polarised, 1 step): 11 to 20 s each on 16 vCPUs (AMD EPYC), summing to 74 s."]}}